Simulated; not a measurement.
{"formula": "Mg2ZnMoN4", "space_group": "I-42m", "property": "large polarons", "method": {"name": "r²SCAN, by Fröhlich's model and Feynman's solution of it, from the band masses, the Born charges and the vibrations at Γ", "program": "dft", "known_error": "In our tests on six simple semiconductors and halides, the electrons' coupling lay within 20% of the value that follows from measurements in five (listed by Devreese, arXiv:cond-mat/0004497) and was half of it in CuCl (whose measured phonon we took from memory), and holes, edges of d or f bands and compounds of Pb, Bi or Po weren't tested."}, "notes": ["Masses are in electron masses, at the polar phonons' energy from each band edge, and α is the Fröhlich coupling. The model leaves out short-range forces, which can trap a carrier whatever its α.", "Here k is in the reciprocal vectors of the cell that is given.", "The remaining notes are on the crystal's structure and ground state.", "The gap in r²SCAN is typically 20 to 30% too narrow, by our tests."], "values": {"electron_frohlich_coupling": 0.992, "electron_polaron_binding_meV": 78, "electron_polaron_mass_m_e": 0.7, "hole_frohlich_coupling": 1.35, "hole_polaron_binding_meV": 106, "hole_polaron_mass_m_e": 1.7, "mean_longitudinal_polar_phonon_meV": 77}, "structure": {"cell": {"a": 4.641, "c": 9.326}, "sites": [["Mg", "4d", 0, 0.5, 0.25], ["Zn", "2a", 0, 0, 0], ["Mo", "2b", 0, 0, 0.5], ["N", "8i", 0.2316, 0.2316, 0.3846]], "relaxed_in": "r²SCAN", "starting_structure": "a calculated one from the Alexandria database"}, "ground_state": {"method": "r²SCAN", "program": "dft", "energy_above_hull_meV_per_atom": 34, "magnetic_order": "none"}, "notes_on_the_results": {"notes": ["ε∞ is 5.65 and ε₀ is 11.6, and 1/ε∞ − 1/ε₀, as a mean over directions, is 0.0906. The longitudinal polar modes that screen most lie between 34 and 104 meV. One mean stands for them only roughly.", "Electrons, at the zone-boundary point k = (0, 0, 1): the conductivity mass is 0.57, and α uses ⟨√m⟩² = 0.64. Summed over the polar modes, α is 0.99, and with a mean phonon of 78 meV the length √(ħ/2mω) is 8.7 Å. The polaron is bound by 78.0 meV, and its mass is 0.70. With the band's anisotropy, the coupling adds to the polaron's mass, to first order, as α = 1.18 would in a round band. By direction and band, the masses run from about 0.39 to 2.6 or more, so one mass stands for them only roughly.", "Holes, at a point near k = (0.43, 0, 0): the conductivity mass is 1.3, and α uses ⟨√m⟩² = 1.2. Summed over the polar modes, α is 1.35, and with a mean phonon of 77 meV the length √(ħ/2mω) is 6.5 Å. The polaron is bound by 106 meV, and its mass is 1.7. Another valley at a point near k = (0.5, 0.5, 0.11), 0.06 eV further from the gap, is left out.", "Each band within 0.12 eV of an edge is calculated out to 0.4 Å⁻¹ from it, and interpolated smoothly between the calculated directions. The conductivity mass is from the carriers' mean squared speed in those bands, by Boltzmann's weights. Their kT is set to two fifths of the phonons' energy, so that a parabolic band's current would be carried at that energy.", "For the coupling and the range of masses, a band is taken as a parabola in each direction, which understates α and the polaron's mass where it flattens further out. Where it doesn't reach the phonons' energy, the parabola is fitted where it comes nearest to that, and is rough. In the coupling, a split-off band counts by its Boltzmann factor at 300 K, or is left out if it's over 0.04 eV away and flat in some direction. A polaron's mass is the conductivity mass times the factor that Feynman's whole solution gives for the ellipsoid that best fits its band."]}, "run_times": {"this_property": ["r²SCAN DFPT Γ-point phonons, permittivity and Born charges with their ground state (8 atoms, 128 k-points, further k-points of its own for the field's response): 18 s on 16 vCPUs (Intel Xeon).", "r²SCAN single point with band energies, 6 runs (8 atoms, 5×5×5 k-mesh): from 4 s (bands at 1 k-point) to 17 s (bands at 98 k-points) on 4 vCPUs (Intel Xeon), summing to 49 s.", "Together these used 8.1 vCPU-minutes."]}}